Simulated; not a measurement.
{"material": "amorphous Nb₀.₉Hf₀.₁O₂.₄₅ on GaN", "family": "amorphous insulators on GaN and silicon carbide", "design": {"channel": "GaN", "host": "Nb", "guest": "Hf", "share": 0.1, "nitrogen": 0}, "what": "one periodic stack of amorphous Nb₀.₉Hf₀.₁O₂.₄₅ and GaN(0001), with two interfaces", "formula": "Ga120Hf3Nb28H18N120O85", "method": "Quenched from the melt with the learned potential PET-MAD, and partly relaxed in r²SCAN with the channel's inner planes held. The barriers use this stack's line-up, HSE06 edges for the channel, and dielectric-dependent PBE0 edges for the vibrating glass. The channel is two mirrored halves, whose backs are capped with hydrogen and face each other across a gap.", "check_against_measurements": {"summary": "Barriers for holes were compared with 18 photoemission values from three groups, mostly of simple oxides on GaN. A change of insulator within one group's values was 0.63 eV off, against 1.03 eV for predicting no change, but among the metal oxides alone it was hardly better than predicting no change. Barriers for electrons failed the same check (1.6 eV off, no better than no change), and oxynitrides, the interface's own dipole and the other properties are unchecked.", "properties": {"barrier for holes": {"bar": "missed, with an error in a change of 0.63 eV, where 0.5 was allowed and predicting no change gives 1.03", "least_change_taken_as_resolved": "0.65 eV"}}, "failed": {"barrier for electrons": "an error in a change of 1.63 eV, against a bar of 0.50 and 1.60 for predicting no change"}}, "known_limit": "Against 12 measured cases on GaN and SiC, ten of this method's conduction edges were within about 0.8 eV, as often high as low. MgO's was about 3 eV too low, and that of an oxide of Al and Ti 1.5 eV too high. So a change in the barrier for electrons between insulators was no better than predicting none.", "caveats": ["By our own rule, a cell is partly crystallised if its cations' strongest Bragg peak is over half a perfect crystal's. Glassy ones have 0.15 to 0.4 of it, and some lie between.", "The hybrid's gaps of these glasses can miss those of real films by about 2 eV either way. Silica's is 9.9 eV against a measured 8.9 (Afanas'ev and Stesmans, 2000), and MgO's barriers on GaN are 2.3 eV for holes and 0.1 for electrons, against a measured 1.2 and 2.8 (Supardan and colleagues, 2019)."], "quench_ps": 13.8, "partly_crystallised": false, "strongest_bragg_peak_of_the_cations": 0.227, "barriers_ev": {"electrons": 0.934, "holes": 1.264}, "r2scan_gap_at_one_k_point_ev": 2.287, "largest_force_left_ev_angstrom": 0.12, "structure_from_learned_potential": {"lattice_angstrom": [[9.567, 5.524, 0.0], [-9.567, 5.524, 0.0], [0.0, 0.0, 50.608]], "sites_fractional": [["Ga", 0.9994, 0.4992, 0.5551], ["Ga", 0.168, 0.836, 0.5564], ["Ga", 0.0039, 0.0037, 0.5535], ["Ga", 0.171, 0.3356, 0.5538], ["Ga", 0.3381, 0.6651, 0.5561], ["Ga", 0.335, 0.1665, 0.5541], ["Ga", 0.5021, 0.4988, 0.5538], ["Ga", 0.6704, 0.8388, 0.5548], ["Ga", 0.4992, 1.0, 0.555], ["Ga", 0.669, 0.33, 0.5535], ["Ga", 0.8369, 0.6707, 0.5546], ["Ga", 0.8391, 0.1687, 0.5518], ["N", 0.1698, 0.6682, 0.5442], ["N", 0.3331, 0.9992, 0.5417], ["N", 0.1701, 0.1687, 0.5411], ["N", 0.337, 0.5017, 0.5412], ["N", 0.5005, 0.8335, 0.5427], ["N", 0.5028, 0.332, 0.5419], ["N", 0.6687, 0.6696, 0.5427], ["N", 0.8372, 0.0007, 0.5406], ["N", 0.667, 0.1611, 0.5409], ["N", 0.834, 0.5023, 0.542], ["N", 0.0042, 0.8362, 0.5417], ["N", 0.0061, 0.3381, 0.5409], ["Ga", 0.1675, 0.6672, 0.5043], ["Ga", 0.3329, 0.9995, 0.5034], ["Ga", 0.1671, 0.1669, 0.5029], ["Ga", 0.3336, 0.5005, 0.5031], ["Ga", 0.4999, 0.8333, 0.5038], ["Ga", 0.5001, 0.3328, 0.5031], ["Ga", 0.6672, 0.6674, 0.5036], ["Ga", 0.8338, 0.9997, 0.5026], ["Ga", 0.666, 0.1652, 0.5027], ["Ga", 0.8336, 0.5006, 0.5033], ["Ga", 0.0011, 0.8339, 0.5033], ["Ga", 0.0014, 0.3345, 0.5028], ["N", 0.0, 0.5, 0.4904], ["N", 0.1667, 0.8333, 0.4904], ["N", 0.0, 0.0, 0.4904], ["N", 0.1667, 0.3333, 0.4904], ["N", 0.3333, 0.6667, 0.4904], ["N", 0.3333, 0.1667, 0.4904], ["N", 0.5, 0.5, 0.4904], ["N", 0.6667, 0.8333, 0.4904], ["N", 0.5, 0.0, 0.4904], ["N", 0.6667, 0.3333, 0.4904], ["N", 0.8333, 0.6667, 0.4904], ["N", 0.8333, 0.1667, 0.4904], ["Ga", 0.0, 0.5, 0.4518], ["Ga", 0.1667, 0.8333, 0.4518], ["Ga", 0.0, 0.0, 0.4518], ["Ga", 0.1667, 0.3333, 0.4518], ["Ga", 0.3333, 0.6667, 0.4518], ["Ga", 0.3333, 0.1667, 0.4518], ["Ga", 0.5, 0.5, 0.4518], ["Ga", 0.6667, 0.8333, 0.4518], ["Ga", 0.5, 0.0, 0.4518], ["Ga", 0.6667, 0.3333, 0.4518], ["Ga", 0.8333, 0.6667, 0.4518], ["Ga", 0.8333, 0.1667, 0.4518], ["N", 0.1667, 0.6667, 0.4391], ["N", 0.3333, 1.0, 0.4391], ["N", 0.1667, 0.1667, 0.4391], ["N", 0.3333, 0.5, 0.4391], ["N", 0.5, 0.8333, 0.4391], ["N", 0.5, 0.3333, 0.4391], ["N", 0.6667, 0.6667, 0.4391], ["N", 0.8333, 1.0, 0.4391], ["N", 0.6667, 0.1667, 0.4391], ["N", 0.8333, 0.5, 0.4391], ["N", 0.0, 0.8333, 0.4391], ["N", 1.0, 0.3333, 0.4391], ["Ga", 0.1667, 0.6667, 0.4005], ["Ga", 0.3333, 1.0, 0.4005], ["Ga", 0.1667, 0.1667, 0.4005], ["Ga", 0.3333, 0.5, 0.4005], ["Ga", 0.5, 0.8333, 0.4005], ["Ga", 0.5, 0.3333, 0.4005], ["Ga", 0.6667, 0.6667, 0.4005], ["Ga", 0.8333, 1.0, 0.4005], ["Ga", 0.6667, 0.1667, 0.4005], ["Ga", 0.8333, 0.5, 0.4005], ["Ga", 0.0, 0.8333, 0.4005], ["Ga", 1.0, 0.3333, 0.4005], ["N", 0.0, 0.5, 0.3878], ["N", 0.1667, 0.8333, 0.3878], ["N", 0.0, 0.0, 0.3878], ["N", 0.1667, 0.3333, 0.3878], ["N", 0.3333, 0.6667, 0.3878], ["N", 0.3333, 0.1667, 0.3878], ["N", 0.5, 0.5, 0.3878], ["N", 0.6667, 0.8333, 0.3878], ["N", 0.5, 0.0, 0.3878], ["N", 0.6667, 0.3333, 0.3878], ["N", 0.8333, 0.6667, 0.3878], ["N", 0.8333, 0.1667, 0.3878], ["Ga", 0.0, 0.5, 0.3491], ["Ga", 0.1667, 0.8333, 0.3491], ["Ga", 0.0, 0.0, 0.3491], ["Ga", 0.1667, 0.3333, 0.3491], ["Ga", 0.3333, 0.6667, 0.3491], ["Ga", 0.3333, 0.1667, 0.3491], ["Ga", 0.5, 0.5, 0.3491], ["Ga", 0.6667, 0.8333, 0.3491], ["Ga", 0.5, 0.0, 0.3491], ["Ga", 0.6667, 0.3333, 0.3491], ["Ga", 0.8333, 0.6667, 0.3491], ["Ga", 0.8333, 0.1667, 0.3491], ["N", 0.1667, 0.6667, 0.3365], ["N", 0.3333, 1.0, 0.3365], ["N", 0.1667, 0.1667, 0.3365], ["N", 0.3333, 0.5, 0.3365], ["N", 0.5, 0.8333, 0.3365], ["N", 0.5, 0.3333, 0.3365], ["N", 0.6667, 0.6667, 0.3365], ["N", 0.8333, 1.0, 0.3365], ["N", 0.6667, 0.1667, 0.3365], ["N", 0.8333, 0.5, 0.3365], ["N", 0.0, 0.8333, 0.3365], ["N", 1.0, 0.3333, 0.3365], ["H", 0.3333, 1.0, 0.3163], ["H", 0.1667, 0.1667, 0.3163], ["H", 0.3333, 0.5, 0.3163], ["H", 0.5, 0.8333, 0.3163], ["H", 0.6667, 0.6667, 0.3163], ["H", 0.6667, 0.1667, 0.3163], ["H", 0.8333, 0.5, 0.3163], ["H", 0.0, 0.8333, 0.3163], ["H", 1.0, 0.3333, 0.3163], ["Ga", 0.9956, 0.5002, 0.0012], ["Ga", 0.1635, 0.8343, 0.0003], ["Ga", 0.0002, 0.0031, 0.001], ["Ga", 0.1617, 0.332, 0.0011], ["Ga", 0.3311, 0.6668, 1.0], ["Ga", 0.3293, 0.1683, 0.9992], ["Ga", 0.4959, 0.499, 0.0008], ["Ga", 0.6664, 0.8373, 0.9991], ["Ga", 0.4961, 0.9984, 0.0008], ["Ga", 0.6639, 0.3375, 0.0001], ["Ga", 0.83, 0.6705, 0.9998], ["Ga", 0.831, 0.1691, 0.0012], ["N", 0.1649, 0.6677, 0.0131], ["N", 0.3304, 0.0016, 0.0119], ["N", 0.1652, 0.1676, 0.0136], ["N", 0.3295, 0.4996, 0.0123], ["N", 0.4983, 0.8319, 0.0126], ["N", 0.4954, 0.3319, 0.0128], ["N", 0.6632, 0.6692, 0.0124], ["N", 0.8325, 0.0026, 0.013], ["N", 0.6626, 0.1696, 0.0126], ["N", 0.8309, 0.5043, 0.0127], ["N", 0.997, 0.8337, 0.0125], ["N", 0.9965, 0.3347, 0.0131], ["Ga", 0.1668, 0.667, 0.0514], ["Ga", 0.3329, 0.0005, 0.051], ["Ga", 0.1669, 0.1666, 0.0516], ["Ga", 0.333, 0.5001, 0.0512], ["Ga", 0.5001, 0.8327, 0.0512], ["Ga", 0.4992, 0.3327, 0.0513], ["Ga", 0.6665, 0.6674, 0.0511], ["Ga", 0.8332, 1.0, 0.0514], ["Ga", 0.6661, 0.1674, 0.0513], ["Ga", 0.833, 0.5008, 0.0513], ["Ga", 0.9995, 0.833, 0.0513], ["Ga", 0.9997, 0.3335, 0.0516], ["N", 0.0, 0.5, 0.064], ["N", 0.1667, 0.8333, 0.064], ["N", 0.0, 0.0, 0.064], ["N", 0.1667, 0.3333, 0.064], ["N", 0.3333, 0.6667, 0.064], ["N", 0.3333, 0.1667, 0.064], ["N", 0.5, 0.5, 0.064], ["N", 0.6667, 0.8333, 0.064], ["N", 0.5, 0.0, 0.064], ["N", 0.6667, 0.3333, 0.064], ["N", 0.8333, 0.6667, 0.064], ["N", 0.8333, 0.1667, 0.064], ["Ga", 0.0, 0.5, 0.1026], ["Ga", 0.1667, 0.8333, 0.1026], ["Ga", 0.0, 0.0, 0.1026], ["Ga", 0.1667, 0.3333, 0.1026], ["Ga", 0.3333, 0.6667, 0.1026], ["Ga", 0.3333, 0.1667, 0.1026], ["Ga", 0.5, 0.5, 0.1026], ["Ga", 0.6667, 0.8333, 0.1026], ["Ga", 0.5, 0.0, 0.1026], ["Ga", 0.6667, 0.3333, 0.1026], ["Ga", 0.8333, 0.6667, 0.1026], ["Ga", 0.8333, 0.1667, 0.1026], ["N", 0.1667, 0.6667, 0.1153], ["N", 0.3333, 1.0, 0.1153], ["N", 0.1667, 0.1667, 0.1153], ["N", 0.3333, 0.5, 0.1153], ["N", 0.5, 0.8333, 0.1153], ["N", 0.5, 0.3333, 0.1153], ["N", 0.6667, 0.6667, 0.1153], ["N", 0.8333, 1.0, 0.1153], ["N", 0.6667, 0.1667, 0.1153], ["N", 0.8333, 0.5, 0.1153], ["N", 0.0, 0.8333, 0.1153], ["N", 1.0, 0.3333, 0.1153], ["Ga", 0.1667, 0.6667, 0.154], ["Ga", 0.3333, 1.0, 0.154], ["Ga", 0.1667, 0.1667, 0.154], ["Ga", 0.3333, 0.5, 0.154], ["Ga", 0.5, 0.8333, 0.154], ["Ga", 0.5, 0.3333, 0.154], ["Ga", 0.6667, 0.6667, 0.154], ["Ga", 0.8333, 1.0, 0.154], ["Ga", 0.6667, 0.1667, 0.154], ["Ga", 0.8333, 0.5, 0.154], ["Ga", 0.0, 0.8333, 0.154], ["Ga", 1.0, 0.3333, 0.154], ["N", 0.0, 0.5, 0.1666], ["N", 0.1667, 0.8333, 0.1666], ["N", 0.0, 0.0, 0.1666], ["N", 0.1667, 0.3333, 0.1666], ["N", 0.3333, 0.6667, 0.1666], ["N", 0.3333, 0.1667, 0.1666], ["N", 0.5, 0.5, 0.1666], ["N", 0.6667, 0.8333, 0.1666], ["N", 0.5, 0.0, 0.1666], ["N", 0.6667, 0.3333, 0.1666], ["N", 0.8333, 0.6667, 0.1666], ["N", 0.8333, 0.1667, 0.1666], ["Ga", 0.0, 0.5, 0.2053], ["Ga", 0.1667, 0.8333, 0.2053], ["Ga", 0.0, 0.0, 0.2053], ["Ga", 0.1667, 0.3333, 0.2053], ["Ga", 0.3333, 0.6667, 0.2053], ["Ga", 0.3333, 0.1667, 0.2053], ["Ga", 0.5, 0.5, 0.2053], ["Ga", 0.6667, 0.8333, 0.2053], ["Ga", 0.5, 0.0, 0.2053], ["Ga", 0.6667, 0.3333, 0.2053], ["Ga", 0.8333, 0.6667, 0.2053], ["Ga", 0.8333, 0.1667, 0.2053], ["N", 0.1667, 0.6667, 0.2179], ["N", 0.3333, 1.0, 0.2179], ["N", 0.1667, 0.1667, 0.2179], ["N", 0.3333, 0.5, 0.2179], ["N", 0.5, 0.8333, 0.2179], ["N", 0.5, 0.3333, 0.2179], ["N", 0.6667, 0.6667, 0.2179], ["N", 0.8333, 1.0, 0.2179], ["N", 0.6667, 0.1667, 0.2179], ["N", 0.8333, 0.5, 0.2179], ["N", 0.0, 0.8333, 0.2179], ["N", 1.0, 0.3333, 0.2179], ["H", 0.3333, 1.0, 0.2381], ["H", 0.1667, 0.1667, 0.2381], ["H", 0.3333, 0.5, 0.2381], ["H", 0.5, 0.8333, 0.2381], ["H", 0.6667, 0.6667, 0.2381], ["H", 0.6667, 0.1667, 0.2381], ["H", 0.8333, 0.5, 0.2381], ["H", 0.0, 0.8333, 0.2381], ["H", 1.0, 0.3333, 0.2381], ["O", 0.7232, 0.3769, 0.6337], ["O", 0.6706, 0.0574, 0.7323], ["Nb", 0.9799, 0.8287, 0.6166], ["O", 0.41, 0.4472, 0.8688], ["Nb", 0.5048, 0.624, 0.886], ["O", 0.9684, 0.4658, 0.5907], ["O", 0.1299, 0.8744, 0.884], ["Nb", 0.688, 0.2157, 0.7564], ["O", 0.1617, 0.854, 0.5937], ["O", 0.7958, 0.4518, 0.6817], ["O", 0.5067, 0.4991, 0.9645], ["O", 0.1048, 0.337, 0.6851], ["O", 0.3749, 0.6815, 0.8877], ["O", 0.3847, 0.8698, 0.6991], ["Nb", 0.2598, 0.2706, 0.8792], ["O", 0.2605, 0.5528, 0.6443], ["O", 0.6104, 0.1611, 0.681], ["O", 0.842, 0.4272, 0.8678], ["O", 0.1355, 0.2987, 0.9651], ["Hf", 0.3075, 0.718, 0.6705], ["Nb", 0.7635, 0.5846, 0.7378], ["O", 0.3803, 0.9364, 0.8979], ["O", 0.8613, 0.7637, 0.9116], ["O", 0.0102, 0.0041, 0.9645], ["Nb", 0.9269, 0.629, 0.6792], ["O", 0.2808, 0.1578, 0.8545], ["Nb", 0.1759, 0.1952, 0.9424], ["O", 0.8044, 0.6866, 0.9621], ["O", 0.8681, 0.7099, 0.5903], ["Nb", 0.3336, 0.9816, 0.6166], ["O", 0.5064, 0.9798, 0.9648], ["O", 0.5589, 0.2058, 0.873], ["O", 0.4664, 0.6792, 0.684], ["O", 0.921, 0.6811, 0.7161], ["Nb", 0.5932, 0.2908, 0.6588], ["O", 0.3039, 0.6578, 0.9635], ["Nb", 0.7092, 0.9095, 0.8379], ["O", 0.1074, 0.6463, 0.6809], ["O", 0.6541, 0.755, 0.8676], ["Nb", 0.1812, 0.8342, 0.817], ["O", 0.3635, 0.6432, 0.592], ["O", 0.9687, 0.708, 0.6432], ["O", 0.2901, 0.8876, 0.7905], ["Nb", 0.9296, 0.5166, 0.8355], ["O", 0.2555, 0.335, 0.9166], ["Hf", 0.8546, 0.8915, 0.9393], ["O", 0.862, 0.8879, 0.6314], ["O", 0.0243, 0.6556, 0.8046], ["Nb", 0.8319, 0.3162, 0.61], ["O", 0.6966, 0.4334, 0.9133], ["O", 0.0237, 0.1684, 0.6321], ["O", 0.5226, 0.4027, 0.6726], ["Nb", 0.9456, 0.8206, 0.878], ["O", 0.6205, 0.5751, 0.7182], ["O", 0.6134, 0.1627, 0.7867], ["O", 0.6863, 0.2902, 0.5876], ["O", 0.3085, 0.92, 0.8485], ["O", 0.6725, 0.3895, 0.965], ["O", 0.9004, 0.6934, 0.8509], ["Nb", 0.8275, 0.0249, 0.6131], ["O", 0.9987, 0.51, 0.9646], ["O", 0.3062, 0.1518, 0.9026], ["Nb", 0.5305, 0.0419, 0.7103], ["O", 0.1226, 0.6501, 0.8483], ["O", 0.04, 0.8859, 0.8113], ["O", 0.9232, 0.9655, 0.8667], ["O", 0.4985, 0.4888, 0.5902], ["O", 0.8763, 0.2606, 0.7648], ["Nb", 0.6644, 0.0419, 0.9442], ["O", 0.947, 0.3704, 0.8217], ["Nb", 0.7195, 0.3043, 0.8946], ["O", 0.4477, 0.1523, 0.6383], ["O", 0.731, 0.4094, 0.7476], ["O", 0.7557, 0.9786, 0.9171], ["O", 0.633, 0.154, 0.9212], ["O", 0.0104, 0.025, 0.5906], ["O", 0.7792, 0.5164, 0.8163], ["O", 0.7566, 0.0618, 0.8652], ["Nb", 0.9417, 0.2306, 0.7978], ["O", 0.5008, 0.1494, 0.7333], ["Hf", 0.2415, 0.754, 0.8801], ["O", 0.8772, 0.1872, 0.5878], ["Nb", 0.3923, 0.5237, 0.6137], ["O", 0.3048, 0.1746, 0.9629], ["O", 0.1303, 0.6507, 0.912], ["Nb", 0.9013, 0.1215, 0.8892], ["O", 0.2051, 0.3348, 0.5897], ["O", 0.698, 0.8946, 0.5898], ["O", 0.7685, 0.6936, 0.6747], ["O", 0.2872, 0.3355, 0.6357], ["Nb", 0.1112, 0.3579, 0.6515], ["Nb", 0.3668, 0.0661, 0.8765], ["O", 0.7445, 0.1111, 0.6298], ["O", 0.8071, 0.6887, 0.7694], ["Nb", 0.1503, 0.6579, 0.9486], ["Nb", 0.5794, 0.5994, 0.6769], ["O", 0.5759, 0.599, 0.9172], ["O", 0.5348, 0.6077, 0.6391], ["O", 0.4532, 0.9868, 0.591], ["O", 0.1631, 0.0065, 0.6304], ["O", 0.7459, 0.7738, 0.8181], ["O", 0.0814, 0.2444, 0.8724], ["O", 0.8783, 0.2663, 0.9019], ["O", 0.3311, 0.8541, 0.6414], ["O", 0.8079, 0.1671, 0.9648], ["Nb", 0.6576, 0.5221, 0.9449], ["Nb", 0.8628, 0.7129, 0.8063], ["O", 0.0129, 0.0722, 0.9176], ["O", 0.6938, 0.8736, 0.9628], ["O", 0.9604, 0.3777, 0.6409], ["O", 0.1521, 0.8112, 0.9638], ["O", 0.8261, 0.052, 0.8125], ["Nb", 0.1853, 0.1785, 0.6125], ["O", 0.5411, 0.8629, 0.8302], ["O", 0.3141, 0.1485, 0.5908], ["O", 0.1078, 0.2594, 0.7945]]}, "structure_after_r2scan": {"lattice_angstrom": [[9.567, 5.524, 0.0], [-9.567, 5.524, 0.0], [0.0, 0.0, 50.608]], "sites_fractional": [["Ga", 0.9983, 0.4976, 0.5553], ["Ga", 0.1667, 0.8351, 0.5563], ["Ga", 0.0024, 0.0023, 0.5535], ["Ga", 0.1703, 0.3345, 0.5539], ["Ga", 0.337, 0.664, 0.5559], ["Ga", 0.3339, 0.1654, 0.5541], ["Ga", 0.5013, 0.4978, 0.5536], ["Ga", 0.6691, 0.8376, 0.5545], ["Ga", 0.4983, 0.9992, 0.5549], ["Ga", 0.6683, 0.3291, 0.5534], ["Ga", 0.8358, 0.6696, 0.5543], ["Ga", 0.838, 0.1674, 0.5519], ["N", 0.1684, 0.667, 0.5442], ["N", 0.3321, 0.9984, 0.5417], ["N", 0.169, 0.1676, 0.5411], ["N", 0.336, 0.5003, 0.5411], ["N", 0.4994, 0.8328, 0.5426], ["N", 0.5019, 0.3308, 0.5418], ["N", 0.6678, 0.6688, 0.5425], ["N", 0.8365, 0.9999, 0.5406], ["N", 0.6665, 0.1603, 0.5409], ["N", 0.8335, 0.5013, 0.542], ["N", 0.0032, 0.8355, 0.5416], ["N", 0.0052, 0.3368, 0.541], ["Ga", 0.1672, 0.667, 0.5043], ["Ga", 0.3328, 0.9995, 0.5034], ["Ga", 0.167, 0.1669, 0.503], ["Ga", 0.3334, 0.5003, 0.5031], ["Ga", 0.4997, 0.8333, 0.5037], ["Ga", 0.5, 0.3327, 0.5032], ["Ga", 0.667, 0.6673, 0.5035], ["Ga", 0.8338, 0.9997, 0.5026], ["Ga", 0.6659, 0.165, 0.5028], ["Ga", 0.8336, 0.5004, 0.5034], ["Ga", 0.0011, 0.834, 0.5033], ["Ga", 0.0014, 0.3345, 0.5029], ["N", 0.0, 0.5, 0.4904], ["N", 0.1667, 0.8333, 0.4904], ["N", 0.0, 0.0, 0.4904], ["N", 0.1667, 0.3333, 0.4904], ["N", 0.3333, 0.6667, 0.4904], ["N", 0.3333, 0.1667, 0.4904], ["N", 0.5, 0.5, 0.4904], ["N", 0.6667, 0.8333, 0.4904], ["N", 0.5, 0.0, 0.4904], ["N", 0.6667, 0.3333, 0.4904], ["N", 0.8333, 0.6667, 0.4904], ["N", 0.8333, 0.1667, 0.4904], ["Ga", 0.0, 0.5, 0.4518], ["Ga", 0.1667, 0.8333, 0.4518], ["Ga", 0.0, 0.0, 0.4518], ["Ga", 0.1667, 0.3333, 0.4518], ["Ga", 0.3333, 0.6667, 0.4518], ["Ga", 0.3333, 0.1667, 0.4518], ["Ga", 0.5, 0.5, 0.4518], ["Ga", 0.6667, 0.8333, 0.4518], ["Ga", 0.5, 0.0, 0.4518], ["Ga", 0.6667, 0.3333, 0.4518], ["Ga", 0.8333, 0.6667, 0.4518], ["Ga", 0.8333, 0.1667, 0.4518], ["N", 0.1667, 0.6667, 0.4391], ["N", 0.3333, 1.0, 0.4391], ["N", 0.1667, 0.1667, 0.4391], ["N", 0.3333, 0.5, 0.4391], ["N", 0.5, 0.8333, 0.4391], ["N", 0.5, 0.3333, 0.4391], ["N", 0.6667, 0.6667, 0.4391], ["N", 0.8333, 1.0, 0.4391], ["N", 0.6667, 0.1667, 0.4391], ["N", 0.8333, 0.5, 0.4391], ["N", 0.0, 0.8333, 0.4391], ["N", 1.0, 0.3333, 0.4391], ["Ga", 0.1667, 0.6667, 0.4005], ["Ga", 0.3333, 1.0, 0.4005], ["Ga", 0.1667, 0.1667, 0.4005], ["Ga", 0.3333, 0.5, 0.4005], ["Ga", 0.5, 0.8333, 0.4005], ["Ga", 0.5, 0.3333, 0.4005], ["Ga", 0.6667, 0.6667, 0.4005], ["Ga", 0.8333, 1.0, 0.4005], ["Ga", 0.6667, 0.1667, 0.4005], ["Ga", 0.8333, 0.5, 0.4005], ["Ga", 0.0, 0.8333, 0.4005], ["Ga", 1.0, 0.3333, 0.4005], ["N", 0.0, 0.5, 0.3878], ["N", 0.1667, 0.8333, 0.3878], ["N", 0.0, 0.0, 0.3878], ["N", 0.1667, 0.3333, 0.3878], ["N", 0.3333, 0.6667, 0.3878], ["N", 0.3333, 0.1667, 0.3878], ["N", 0.5, 0.5, 0.3878], ["N", 0.6667, 0.8333, 0.3878], ["N", 0.5, 0.0, 0.3878], ["N", 0.6667, 0.3333, 0.3878], ["N", 0.8333, 0.6667, 0.3878], ["N", 0.8333, 0.1667, 0.3878], ["Ga", 0.0, 0.5, 0.3491], ["Ga", 0.1667, 0.8333, 0.3491], ["Ga", 0.0, 0.0, 0.3491], ["Ga", 0.1667, 0.3333, 0.3491], ["Ga", 0.3333, 0.6667, 0.3491], ["Ga", 0.3333, 0.1667, 0.3491], ["Ga", 0.5, 0.5, 0.3491], ["Ga", 0.6667, 0.8333, 0.3491], ["Ga", 0.5, 0.0, 0.3491], ["Ga", 0.6667, 0.3333, 0.3491], ["Ga", 0.8333, 0.6667, 0.3491], ["Ga", 0.8333, 0.1667, 0.3491], ["N", 0.1667, 0.6667, 0.3365], ["N", 0.3333, 1.0, 0.3365], ["N", 0.1667, 0.1667, 0.3365], ["N", 0.3333, 0.5, 0.3365], ["N", 0.5, 0.8333, 0.3365], ["N", 0.5, 0.3333, 0.3365], ["N", 0.6667, 0.6667, 0.3365], ["N", 0.8333, 1.0, 0.3365], ["N", 0.6667, 0.1667, 0.3365], ["N", 0.8333, 0.5, 0.3365], ["N", 0.0, 0.8333, 0.3365], ["N", 1.0, 0.3333, 0.3365], ["H", 0.3333, 1.0, 0.3163], ["H", 0.1667, 0.1667, 0.3163], ["H", 0.3333, 0.5, 0.3163], ["H", 0.5, 0.8333, 0.3163], ["H", 0.6667, 0.6667, 0.3163], ["H", 0.6667, 0.1667, 0.3163], ["H", 0.8333, 0.5, 0.3163], ["H", 0.0, 0.8333, 0.3163], ["H", 1.0, 0.3333, 0.3163], ["Ga", 0.9974, 0.5, 0.0008], ["Ga", 0.1649, 0.8335, 0.9999], ["Ga", 0.001, 0.0018, 0.0008], ["Ga", 0.1629, 0.3306, 0.0007], ["Ga", 0.3329, 0.6662, 0.0], ["Ga", 0.3304, 0.1668, 0.9992], ["Ga", 0.4973, 0.4978, 0.0007], ["Ga", 0.6679, 0.8363, 0.999], ["Ga", 0.4982, 0.9976, 0.0005], ["Ga", 0.6653, 0.3364, 0.0003], ["Ga", 0.831, 0.6691, 0.9997], ["Ga", 0.8324, 0.168, 0.0012], ["N", 0.1664, 0.6672, 0.0131], ["N", 0.3321, 0.0004, 0.0118], ["N", 0.1662, 0.1665, 0.0136], ["N", 0.3307, 0.4984, 0.0122], ["N", 0.5001, 0.8312, 0.0126], ["N", 0.4966, 0.3309, 0.0129], ["N", 0.6645, 0.6681, 0.0124], ["N", 0.8338, 0.0018, 0.013], ["N", 0.6642, 0.1687, 0.0126], ["N", 0.8328, 0.5038, 0.0127], ["N", 0.9982, 0.8325, 0.0125], ["N", 0.9982, 0.3343, 0.0129], ["Ga", 0.1669, 0.667, 0.0513], ["Ga", 0.3331, 0.0003, 0.0509], ["Ga", 0.1669, 0.1666, 0.0515], ["Ga", 0.333, 0.4999, 0.0511], ["Ga", 0.5003, 0.8327, 0.0511], ["Ga", 0.4992, 0.3326, 0.0512], ["Ga", 0.6666, 0.6674, 0.051], ["Ga", 0.8333, 0.9999, 0.0513], ["Ga", 0.6662, 0.1671, 0.0512], ["Ga", 0.8334, 0.501, 0.0513], ["Ga", 0.9997, 0.8329, 0.0512], ["Ga", 0.9999, 0.3335, 0.0515], ["N", 0.0, 0.5, 0.064], ["N", 0.1667, 0.8333, 0.064], ["N", 0.0, 0.0, 0.064], ["N", 0.1667, 0.3333, 0.064], ["N", 0.3333, 0.6667, 0.064], ["N", 0.3333, 0.1667, 0.064], ["N", 0.5, 0.5, 0.064], ["N", 0.6667, 0.8333, 0.064], ["N", 0.5, 0.0, 0.064], ["N", 0.6667, 0.3333, 0.064], ["N", 0.8333, 0.6667, 0.064], ["N", 0.8333, 0.1667, 0.064], ["Ga", 0.0, 0.5, 0.1026], ["Ga", 0.1667, 0.8333, 0.1026], ["Ga", 0.0, 0.0, 0.1026], ["Ga", 0.1667, 0.3333, 0.1026], ["Ga", 0.3333, 0.6667, 0.1026], ["Ga", 0.3333, 0.1667, 0.1026], ["Ga", 0.5, 0.5, 0.1026], ["Ga", 0.6667, 0.8333, 0.1026], ["Ga", 0.5, 0.0, 0.1026], ["Ga", 0.6667, 0.3333, 0.1026], ["Ga", 0.8333, 0.6667, 0.1026], ["Ga", 0.8333, 0.1667, 0.1026], ["N", 0.1667, 0.6667, 0.1153], ["N", 0.3333, 1.0, 0.1153], ["N", 0.1667, 0.1667, 0.1153], ["N", 0.3333, 0.5, 0.1153], ["N", 0.5, 0.8333, 0.1153], ["N", 0.5, 0.3333, 0.1153], ["N", 0.6667, 0.6667, 0.1153], ["N", 0.8333, 1.0, 0.1153], ["N", 0.6667, 0.1667, 0.1153], ["N", 0.8333, 0.5, 0.1153], ["N", 0.0, 0.8333, 0.1153], ["N", 1.0, 0.3333, 0.1153], ["Ga", 0.1667, 0.6667, 0.154], ["Ga", 0.3333, 1.0, 0.154], ["Ga", 0.1667, 0.1667, 0.154], ["Ga", 0.3333, 0.5, 0.154], ["Ga", 0.5, 0.8333, 0.154], ["Ga", 0.5, 0.3333, 0.154], ["Ga", 0.6667, 0.6667, 0.154], ["Ga", 0.8333, 1.0, 0.154], ["Ga", 0.6667, 0.1667, 0.154], ["Ga", 0.8333, 0.5, 0.154], ["Ga", 0.0, 0.8333, 0.154], ["Ga", 1.0, 0.3333, 0.154], ["N", 0.0, 0.5, 0.1666], ["N", 0.1667, 0.8333, 0.1666], ["N", 0.0, 0.0, 0.1666], ["N", 0.1667, 0.3333, 0.1666], ["N", 0.3333, 0.6667, 0.1666], ["N", 0.3333, 0.1667, 0.1666], ["N", 0.5, 0.5, 0.1666], ["N", 0.6667, 0.8333, 0.1666], ["N", 0.5, 0.0, 0.1666], ["N", 0.6667, 0.3333, 0.1666], ["N", 0.8333, 0.6667, 0.1666], ["N", 0.8333, 0.1667, 0.1666], ["Ga", 0.0, 0.5, 0.2053], ["Ga", 0.1667, 0.8333, 0.2053], ["Ga", 0.0, 0.0, 0.2053], ["Ga", 0.1667, 0.3333, 0.2053], ["Ga", 0.3333, 0.6667, 0.2053], ["Ga", 0.3333, 0.1667, 0.2053], ["Ga", 0.5, 0.5, 0.2053], ["Ga", 0.6667, 0.8333, 0.2053], ["Ga", 0.5, 0.0, 0.2053], ["Ga", 0.6667, 0.3333, 0.2053], ["Ga", 0.8333, 0.6667, 0.2053], ["Ga", 0.8333, 0.1667, 0.2053], ["N", 0.1667, 0.6667, 0.2179], ["N", 0.3333, 1.0, 0.2179], ["N", 0.1667, 0.1667, 0.2179], ["N", 0.3333, 0.5, 0.2179], ["N", 0.5, 0.8333, 0.2179], ["N", 0.5, 0.3333, 0.2179], ["N", 0.6667, 0.6667, 0.2179], ["N", 0.8333, 1.0, 0.2179], ["N", 0.6667, 0.1667, 0.2179], ["N", 0.8333, 0.5, 0.2179], ["N", 0.0, 0.8333, 0.2179], ["N", 1.0, 0.3333, 0.2179], ["H", 0.3333, 1.0, 0.2381], ["H", 0.1667, 0.1667, 0.2381], ["H", 0.3333, 0.5, 0.2381], ["H", 0.5, 0.8333, 0.2381], ["H", 0.6667, 0.6667, 0.2381], ["H", 0.6667, 0.1667, 0.2381], ["H", 0.8333, 0.5, 0.2381], ["H", 0.0, 0.8333, 0.2381], ["H", 1.0, 0.3333, 0.2381], ["O", 0.7138, 0.3693, 0.6331], ["O", 0.6401, 0.0454, 0.7337], ["Nb", 0.9757, 0.8251, 0.6161], ["O", 0.4268, 0.4421, 0.8702], ["Nb", 0.5237, 0.6227, 0.8858], ["O", 0.9645, 0.4615, 0.5908], ["O", 0.1397, 0.8703, 0.8828], ["Nb", 0.65, 0.2072, 0.756], ["O", 0.1579, 0.8523, 0.5933], ["O", 0.7847, 0.4407, 0.6808], ["O", 0.5069, 0.4911, 0.9644], ["O", 0.104, 0.337, 0.6846], ["O", 0.3946, 0.6819, 0.8858], ["O", 0.3654, 0.8578, 0.6983], ["Nb", 0.2694, 0.2659, 0.8795], ["O", 0.2511, 0.5459, 0.6429], ["O", 0.5998, 0.1515, 0.6806], ["O", 0.8458, 0.4274, 0.8691], ["O", 0.1399, 0.2959, 0.9649], ["Hf", 0.2976, 0.7099, 0.6694], ["Nb", 0.7539, 0.5822, 0.7365], ["O", 0.3878, 0.9302, 0.8981], ["O", 0.8777, 0.7646, 0.9113], ["O", 0.0112, 0.999, 0.9645], ["Nb", 0.9176, 0.6178, 0.678], ["O", 0.2875, 0.1525, 0.8545], ["Nb", 0.1795, 0.1909, 0.9425], ["O", 0.8065, 0.6818, 0.9621], ["O", 0.8641, 0.706, 0.5899], ["Nb", 0.331, 0.9787, 0.6164], ["O", 0.5126, 0.9779, 0.9648], ["O", 0.5625, 0.1975, 0.8731], ["O", 0.46, 0.6767, 0.6822], ["O", 0.9101, 0.6713, 0.7145], ["Nb", 0.5877, 0.2861, 0.6589], ["O", 0.31, 0.6577, 0.9635], ["Nb", 0.7154, 0.8961, 0.8376], ["O", 0.0961, 0.6331, 0.6796], ["O", 0.6818, 0.7461, 0.8682], ["Nb", 0.1905, 0.8118, 0.8173], ["O", 0.3599, 0.6402, 0.5916], ["O", 0.9639, 0.7032, 0.6424], ["O", 0.3039, 0.8455, 0.7921], ["Nb", 0.9323, 0.5073, 0.8359], ["O", 0.2665, 0.3301, 0.9169], ["Hf", 0.8582, 0.885, 0.9389], ["O", 0.8573, 0.8834, 0.6312], ["O", 0.0282, 0.6365, 0.8042], ["Nb", 0.8269, 0.3112, 0.6098], ["O", 0.6877, 0.4247, 0.9132], ["O", 0.0181, 0.1639, 0.6318], ["O", 0.5143, 0.3951, 0.6727], ["Nb", 0.9549, 0.8171, 0.8771], ["O", 0.6135, 0.5822, 0.7177], ["O", 0.5676, 0.1605, 0.7857], ["O", 0.6812, 0.286, 0.5875], ["O", 0.3193, 0.9114, 0.8484], ["O", 0.678, 0.3855, 0.9651], ["O", 0.9185, 0.693, 0.8493], ["Nb", 0.8229, 0.0201, 0.6132], ["O", 0.005, 0.5108, 0.9642], ["O", 0.3072, 0.141, 0.9027], ["Nb", 0.5091, 0.0308, 0.7095], ["O", 0.1323, 0.6413, 0.8481], ["O", 0.0576, 0.8733, 0.8083], ["O", 0.9417, 0.9667, 0.8659], ["O", 0.494, 0.4841, 0.5898], ["O", 0.837, 0.25, 0.7655], ["Nb", 0.6709, 0.0379, 0.9444], ["O", 0.941, 0.3544, 0.823], ["Nb", 0.7194, 0.2991, 0.8947], ["O", 0.4406, 0.146, 0.638], ["O", 0.7049, 0.4013, 0.7451], ["O", 0.7609, 0.9733, 0.9171], ["O", 0.6406, 0.1515, 0.9214], ["O", 0.007, 0.0199, 0.5905], ["O", 0.7846, 0.5081, 0.8165], ["O", 0.7632, 0.0469, 0.8648], ["Nb", 0.9167, 0.2179, 0.7961], ["O", 0.4713, 0.1396, 0.7307], ["Hf", 0.2553, 0.7472, 0.8797], ["O", 0.8748, 0.1836, 0.5879], ["Nb", 0.3846, 0.5165, 0.6129], ["O", 0.3065, 0.1676, 0.963], ["O", 0.1446, 0.6491, 0.9118], ["Nb", 0.9086, 0.1164, 0.8889], ["O", 0.2014, 0.3323, 0.5899], ["O", 0.6955, 0.8908, 0.5895], ["O", 0.759, 0.6833, 0.6732], ["O", 0.2814, 0.3289, 0.6357], ["Nb", 0.1038, 0.3532, 0.6511], ["Nb", 0.3677, 0.0549, 0.8765], ["O", 0.738, 0.105, 0.6295], ["O", 0.8134, 0.6812, 0.7689], ["Nb", 0.1579, 0.6589, 0.9485], ["Nb", 0.5708, 0.5927, 0.6764], ["O", 0.5895, 0.6102, 0.9185], ["O", 0.5244, 0.5971, 0.6385], ["O", 0.4516, 0.9855, 0.5909], ["O", 0.1585, 0.0024, 0.6304], ["O", 0.765, 0.7717, 0.8177], ["O", 0.092, 0.2425, 0.873], ["O", 0.8802, 0.2584, 0.9005], ["O", 0.3247, 0.8477, 0.6406], ["O", 0.814, 0.1642, 0.9647], ["Nb", 0.6588, 0.5158, 0.9452], ["Nb", 0.8768, 0.706, 0.8051], ["O", 0.0178, 0.0693, 0.9177], ["O", 0.6979, 0.8702, 0.9628], ["O", 0.9496, 0.3701, 0.6414], ["O", 0.1586, 0.8122, 0.9635], ["O", 0.8041, 0.0374, 0.8107], ["Nb", 0.1808, 0.1728, 0.6127], ["O", 0.5398, 0.8268, 0.8329], ["O", 0.3107, 0.147, 0.5906], ["O", 0.0765, 0.2402, 0.7883]]}, "definitions": "The barrier for holes is the channel's valence edge less the insulator's, and that for electrons is the insulator's conduction edge less the channel's. By our own rule, the glass's valence edge passes over one filled level for every 20 anions, which in oxides usually puts it 0.2 to 0.7 eV under the highest, and with nitrogen can put it further. Its conduction edge passes over up to as many empty levels that are spread over fewer than ten atoms.", "run_times": ["r²SCAN and HSE06 on the channel's crystal (4 atoms): 11 s on 16 vCPUs (Intel Xeon).", "melt, quench and vibrations of the glass with PET-MAD, 6 runs (100 atoms): 1,700 to 2,120 s each on 4 vCPUs (AMD EPYC).", "r²SCAN relaxation of the glass in the DFT code, 6 runs (100 atoms): 446 to 1,122 s each on 16 vCPUs (AMD EPYC, Intel Xeon).", "levels of the glass in the DFT code, once with HSE06 and twice with dielectric-dependent PBE0, 6 runs (100 atoms): 338 to 763 s each on 16 vCPUs (AMD EPYC, Intel Xeon).", "melt and quench of the insulator on the channel with PET-MAD, 10 runs (284 atoms): 696 to 1,613 s each on 16 vCPUs (AMD EPYC, Intel Xeon).", "r²SCAN relaxation of the stack in the DFT code, 10 runs (374 atoms): 501 to 813 s each on 16 vCPUs (AMD EPYC, Intel Xeon)."]}